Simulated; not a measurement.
{"formula": "Na2PaTaN4", "space_group": "P2/m", "property": "refractive index and optical absorption", "method": {"name": "r²SCAN by independent particles, moved to HSE06's gap, without excitons, local fields, phonons or spin–orbit coupling", "program": "dft", "known_error": "In our tests on 54 crystals with direct gaps over 1.2 eV, it missed the refractive index measured below the gap by 3% on average, while Abbe numbers were about a quarter too high, and absorption near the edge was often only half the measured."}, "notes": ["If p, d or f levels of Pa form a band edge, spin–orbit coupling mixes them, which can brighten a weak or forbidden transition, though not one that parity forbids, and can shrink the spread between polarisations. r²SCAN misplaces the f levels of Pa, so the transitions from or to them are unreliable.", "The onsets share the error of HSE06's gap. In our three tests on gaps that end in an empty f level, HSE06 without spin–orbit coupling lay 0 to 1.1 eV above the measured optical gap.", "Coordinates of k are in the reciprocal axes of the conventional cell.", "The remaining notes are on the crystal's structure and ground state.", "Few compounds of Pa have been made, so a missing competing phase is likelier than usual.", "With spin–orbit coupling a gap in r²SCAN is usually too narrow, so it needn't be nearer the real one than the gap without."], "values": {"refractive_index_at_long_wavelengths": 2.62, "electronic_permittivity": 6.86, "refractive_index_at_589_nm": 2.84, "refractive_index_at_589_nm_by_polarisation": {"perpendicular to the ab plane": 2.34, "along b": 3.03, "along a": 3.09}, "birefringence_at_long_wavelengths": 0.596, "birefringence_at_589_nm": 0.744, "abbe_number": null, "onset_of_direct_absorption_at_1_per_μm_eV": 2.75, "onset_above_band_gap_eV": 0.91, "onset_of_direct_absorption_at_10_per_μm_eV": 3.19, "direct_absorption_at_589_nm_per_μm": 0, "efficiency_of_an_ideal_solar_cell_0.5_μm_thick_by_direct_absorption_percent": 5.3}, "structure": {"cell": {"a": 5.794, "b": 3.334, "c": 5.962, "beta": 108.57}, "sites": [["Na", "1a", 0, 0, 0], ["Na", "1e", 0.5, 0.5, 0], ["Pa", "1f", 0, 0.5, 0.5], ["Ta", "1g", 0.5, 0, 0.5], ["N", "2m", 0.2533, 0, 0.6914], ["N", "2n", 0.2834, 0.5, 0.3116]], "relaxed_in": "r²SCAN", "starting_structure": "a calculated one from the Alexandria database"}, "ground_state": {"method": "r²SCAN", "program": "dft", "energy_above_hull_meV_per_atom": 53, "magnetic_order": "none"}, "notes_on_the_results": {"notes": ["Every transition is moved up by 0.77 eV, which makes the least direct gap 2.59 eV, as in HSE06. The band gap in HSE06 is 1.85 eV, and without phonons nothing is absorbed between the two.", "The transition across r²SCAN's least direct gap, at the zone-boundary point k = (0.5, 0, 0), is weak: its Kane energy 2|p|²/m is 0.16 eV, as a mean over polarisations. The first transition at that point whose mean Kane energy is 1 eV or more lies 0.63 eV higher.", "Some polarisation reaches 1 per μm at 2.69 eV, and at 3.08 eV all of them do, a spread of 0.39 eV. The first polarisation lies at 49° from c and the last at 24° from c, 72° apart.", "Up to 10 eV, the mean ε₂, smoothed by 0.1 eV, has peaks of 8.6 at 3.7 eV, 7.9 at 4.3 eV and 5.4 at 8.7 eV.", "The mean index rises by 0.2380 from 656 to 486 nm, for an Abbe number of 7.7, which doesn't count, since the crystal absorbs at or near those wavelengths.", "Sunlight (AM1.5G) offers 18.3 mA/cm² above the band gap of 1.85 eV, of which a film 500 nm thick on a mirror, with no reflection at its front, absorbs 3.8 by direct transitions. With only the radiative loss of a perfect absorber with that gap, a film's efficiency would be 5.3%. With so indirect a gap a real film also absorbs with a phonon's help, as silicon does, and could be far more efficient.", "Spin–orbit coupling, which is left out, narrows the band gap by 0.16 eV, but hardly changes the least direct one.", "The remaining notes are on the crystal's structure and ground state.", "At its size, the gap in r²SCAN is typically 20 to 40% too narrow, by our tests, and can be under half the real one."]}, "run_times": {"this_property": ["HSE06 single point (8 atoms, 128 k-points): 56 s on 16 vCPUs (Intel Xeon).", "r²SCAN single point with independent-particle optics (8 atoms, 144 k-points, 72-point k-mesh for the optics, 74 bands, k·p interpolation between the k-points): 70 s on 4 vCPUs (Intel Xeon).", "r²SCAN single point with independent-particle optics (8 atoms, 144 k-points, 1 k-point for the optics, 30 empty bands): 24 s on 4 vCPUs (Intel Xeon).", "Together these used 21 vCPU-minutes."]}}